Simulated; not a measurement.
{"series": "Core levels of the products of the adsorption of the compounds MCl4 on bare β-Si₃N₄(10-10)", "what_changes": "the central atom M", "about": "These values are gathered from the members' own records, and the series may have further members that aren't given here. A pair of members is compared in the methods that have both. The methods disagree on it if two put it in opposite orders, each by more than any stated margin, and it's otherwise too close to tell if one is within that margin. Signs are counted likewise. A percentage is null where the mean size is within the margin. Agreement between methods doesn't show that they're right.", "quantities": [{"quantity": "shift of the named atom's line from the free molecule's, in eV", "methods_and_checks": ["Plane-wave PAW DFT in VASP 6.6.1, as the difference of total energies with and without a core hole, corrected on a surface for the hole's periodic images. Each functional takes the same structure, which r²SCAN+rVV10 in our DFT code relaxed, mostly from a learned potential's proposal. Each element's binding energies are tied to one measured line, so the functionals' agreement on their size shows little, and it's their changes between members that test them. The runs have a frozen core, and on our test molecules r²SCAN's 2p shifts of Al, Si, P and S were on average 6 to 7% larger than all-electron PySCF's, by up to 0.6 eV, and some metals' were off by as large a share or more. A small shift whose initial- and final-state parts nearly cancel can be off by a larger one. A member with unlike atoms of an element gives the sort that its note names. Unless the quantity names an element, that atom can be of another element from one member to the next, as the one that binds comes first. Outside metals each face has its own zero, its vacuum level, so a change of binding energy between faces includes that of their potentials, and spectra wouldn't show it as it stands. Members can differ in their site and coverage, and their own records have the known errors."], "members": [{"member": "SiCl4", "note": "2p3/2 of Si in Cl2Si, bonded to 2 Cl, and to 2 N of the surface; counted from free SiCl4's Si bonded to 4 Cl; its sort is unchecked against measurements", "r²SCAN": -1.68, "HSE06": -1.69, "PBEsol": -1.66}, {"member": "ZrCl4", "note": "3d5/2 of Zr in Cl2Zr, bonded to 2 Cl, and to 3 N of the surface; counted from free ZrCl4's Zr bonded to 4 Cl; its own record has a doubt; its sort is unchecked against measurements. Its energy was slow to settle, probably as electrons drifted into a level that the hole pulls down, so every functional's value may include some or all of that transfer.", "HSE06": -1.56, "PBEsol": -1.59}, {"member": "HfCl4", "note": "4f7/2 of Hf in Cl2Hf, bonded to 2 Cl, and to 3 N of the surface; counted from free HfCl4's Hf bonded to 4 Cl; its own record has a doubt; its sort is unchecked against measurements. Its energy was slow to settle, probably as electrons drifted into a level that the hole pulls down, so every functional's value may include some or all of that transfer. Its values, but for PBEsol's, are from a second start, which stops sooner, with less transfer of electrons, and where a transfer is real the first may be the better.", "HSE06": -1.27, "PBEsol": -1.38}]}, {"quantity": "Cl 2p3/2 binding energy from the clean face's vacuum level, in eV", "methods_and_checks": ["Plane-wave PAW DFT in VASP 6.6.1, as the difference of total energies with and without a core hole, corrected on a surface for the hole's periodic images. Each functional takes the same structure, which r²SCAN+rVV10 in our DFT code relaxed, mostly from a learned potential's proposal. Each element's binding energies are tied to one measured line, so the functionals' agreement on their size shows little, and it's their changes between members that test them. The runs have a frozen core, and on our test molecules r²SCAN's 2p shifts of Al, Si, P and S were on average 6 to 7% larger than all-electron PySCF's, by up to 0.6 eV, and some metals' were off by as large a share or more. A small shift whose initial- and final-state parts nearly cancel can be off by a larger one. A member with unlike atoms of an element gives the sort that its note names. Unless the quantity names an element, that atom can be of another element from one member to the next, as the one that binds comes first. Outside metals each face has its own zero, its vacuum level, so a change of binding energy between faces includes that of their potentials, and spectra wouldn't show it as it stands. Members can differ in their site and coverage, and their own records have the known errors."], "members": [{"member": "SiCl4", "note": "2p3/2 of Cl, bonded to Si of the surface; its sort is unchecked against measurements", "r²SCAN": 205.26, "HSE06": 205.26, "PBEsol": 205.26}, {"member": "ZrCl4", "note": "2p3/2 of Cl in Cl2Zr, bonded to Zr, and to Si of the surface; its sort is unchecked against measurements", "r²SCAN": 206.54, "HSE06": 206.63, "PBEsol": 206.45}, {"member": "HfCl4", "note": "2p3/2 of Cl in Cl2Hf, bonded to Hf, and to Si of the surface; its sort is unchecked against measurements", "r²SCAN": 206.44, "HSE06": 206.5, "PBEsol": 206.36}], "agreement": {"margin": 0.1, "all methods": {"on_each_member's_sign": {"agree": 3, "disagree": 0}, "on_each_pair's_order": {"agree": 2, "disagree": 0, "too_close_to_tell": 1}}, "HSE06 against r²SCAN": {"on_each_member's_sign": {"agree": 3, "disagree": 0}, "on_each_pair's_order": {"agree": 2, "disagree": 0, "too_close_to_tell": 1}, "mean_difference": 0.05, "mean_absolute_difference_as_percent_of_the_mean_size": 0.0, "mean_absolute_difference_in_changes_between_members_as_percent_of_their_mean_size": 7.0}, "PBEsol against r²SCAN": {"on_each_member's_sign": {"agree": 3, "disagree": 0}, "on_each_pair's_order": {"agree": 2, "disagree": 0, "too_close_to_tell": 1}, "mean_difference": -0.0567, "mean_absolute_difference_as_percent_of_the_mean_size": 0.0, "mean_absolute_difference_in_changes_between_members_as_percent_of_their_mean_size": 7.0}}}, {"quantity": "shift from the substrate's own line, of a surface atom that the species has changed, in eV", "methods_and_checks": ["Plane-wave PAW DFT in VASP 6.6.1, as the difference of total energies with and without a core hole, corrected on a surface for the hole's periodic images. Each functional takes the same structure, which r²SCAN+rVV10 in our DFT code relaxed, mostly from a learned potential's proposal. Each element's binding energies are tied to one measured line, so the functionals' agreement on their size shows little, and it's their changes between members that test them. The runs have a frozen core, and on our test molecules r²SCAN's 2p shifts of Al, Si, P and S were on average 6 to 7% larger than all-electron PySCF's, by up to 0.6 eV, and some metals' were off by as large a share or more. A small shift whose initial- and final-state parts nearly cancel can be off by a larger one. A member with unlike atoms of an element gives the sort that its note names. Unless the quantity names an element, that atom can be of another element from one member to the next, as the one that binds comes first. Outside metals each face has its own zero, its vacuum level, so a change of binding energy between faces includes that of their potentials, and spectra wouldn't show it as it stands. Members can differ in their site and coverage, and their own records have the known errors."], "members": [{"member": "SiCl4", "note": "1s of surface N bonded to 2 Si, and to Si of the species; its sort is unchecked against measurements", "r²SCAN": -0.07, "HSE06": -0.05, "PBEsol": -0.1}, {"member": "ZrCl4", "note": "1s of surface N bonded to 2 Si, and to Zr of the species; its sort is unchecked against measurements", "r²SCAN": -0.37, "HSE06": -0.33, "PBEsol": -0.37}, {"member": "HfCl4", "note": "1s of surface N bonded to 2 Si, and to Hf of the species; its sort is unchecked against measurements", "r²SCAN": -0.42, "HSE06": -0.38, "PBEsol": -0.41}], "agreement": {"margin": 0.1, "all methods": {"on_each_member's_sign": {"agree": 2, "disagree": 0, "too_close_to_tell": 1}, "on_each_pair's_order": {"agree": 2, "disagree": 0, "too_close_to_tell": 1}}, "HSE06 against r²SCAN": {"on_each_member's_sign": {"agree": 2, "disagree": 0, "too_close_to_tell": 1}, "on_each_pair's_order": {"agree": 2, "disagree": 0, "too_close_to_tell": 1}, "mean_difference": 0.0333, "mean_absolute_difference_as_percent_of_the_mean_size": 11.6, "mean_absolute_difference_in_changes_between_members_as_percent_of_their_mean_size": 5.7}, "PBEsol against r²SCAN": {"on_each_member's_sign": {"agree": 2, "disagree": 0, "too_close_to_tell": 1}, "on_each_pair's_order": {"agree": 2, "disagree": 0, "too_close_to_tell": 1}, "mean_difference": -0.00667, "mean_absolute_difference_as_percent_of_the_mean_size": 4.7, "mean_absolute_difference_in_changes_between_members_as_percent_of_their_mean_size": 11.4}}}]}